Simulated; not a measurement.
{"formula": "K2B4O5(OH)4·H2O", "space_group": "P-1", "property": "Bader charges", "method": {"name": "r²SCAN, with Bader's analysis of the density", "program": "our DFT code", "known_error": "In our tests on over 100 crystals, our DFT code's and VASP's mean charges of an element differed by 0.01 e in the median, and by about 0.3 e at most, in perchlorates, where our DFT code's match a calculation with all the electrons."}, "notes": ["Sites are numbered by element in the order of the structure's list, and are given only where an element's atoms differ by 0.05 e or more.", "A Bader charge is not an oxidation state: in a salt it's usually smaller, and in an alloy it also counts how the atoms share the space.", "Our own script averages the atoms' charges, and gives any maximum of the density on a bond between two like atoms of a non-metal or metalloid to those atoms.", "The remaining notes are on the crystal's structure and ground state.", "The gap in r²SCAN is typically 20 to 30% too narrow, by our tests."], "values": {"mean_charges_e": {"K": 0.89, "H": 0.62, "B": 2.42, "O": -1.52}, "charges_of_unlike_sites_e": {"O1": -1.45, "O2": -1.63, "O3": -1.63, "O4": -1.44, "O5": -1.47, "O6": -1.62, "O7": -1.45, "O8": -1.62, "O9": -1.6, "O10": -1.27}, "mean_basin_volumes_Å3": {"K": 19.8, "H": 1.8, "B": 1.4, "O": 16.5}}, "structure": {"cell": {"a": 7.136, "b": 7.817, "c": 8.953, "alpha": 68.42, "beta": 87.21, "gamma": 74.49}, "sites": [["K", "2i", 0.0917, 0.121, 0.2008], ["K", "2i", 0.2057, 0.5947, 0.1981], ["H", "2i", 0.0989, 0.7661, 0.505], ["H", "2i", 0.3508, 0.6598, 0.834], ["H", "2i", 0.3675, 0.9197, 0.0624], ["H", "2i", 0.3663, 0.6428, 0.5208], ["H", "2i", 0.5071, 0.8918, 0.7605], ["H", "2i", 0.4412, 0.2218, 0.3579], ["B", "2i", 0.1529, 0.2332, 0.5693], ["B", "2i", 0.2617, 0.1153, 0.8528], ["B", "2i", 0.292, 0.4334, 0.8255], ["B", "2i", 0.4625, 0.2655, 0.6496], ["O", "2i", 0.0202, 0.2624, 0.4483], ["O", "2i", 0.1171, 0.1437, 0.7257], ["O", "2i", 0.2049, 0.2902, 0.8969], ["O", "2i", 0.256, 0.9469, 0.9896], ["O", "2i", 0.2591, 0.5818, 0.8807], ["O", "2i", 0.3137, 0.2974, 0.523], ["O", "2i", 0.3474, 0.7519, 0.4182], ["O", "2i", 0.4125, 0.4344, 0.7008], ["O", "2i", 0.4577, 0.0978, 0.7891], ["O", "2i", 0.4551, 0.2372, 0.2453]], "relaxed_in": "r²SCAN", "starting_structure": "a measured one from the Crystallography Open Database"}, "ground_state": {"method": "r²SCAN", "program": "our DFT code", "energy_above_hull_meV_per_atom": 0, "magnetic_order": "none"}, "run_times": {"this_property": ["Our DFT code, r²SCAN single point with Bader charges (44 atoms, 96 k-points): 21 s on 16 vCPUs (AMD EPYC)."]}}